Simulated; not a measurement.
{"formula": "Cd2SnGeP4", "space_group": "I-4", "property": "piezoelectric response", "method": {"name": "r²SCAN, from the Berry phases and stresses of strained cells, the Born charges and the vibrations at Γ, at 0 K", "program": "dft", "known_error": "In our tests of r²SCAN on three crystals like wurtzite, d₃₃ was 2 to 20% from the measured one, and a soft crystal's coefficients, or those whose electrons' and atoms' parts largely cancel, can be much further off."}, "notes": ["The coefficients are the independent ones of one domain, in Voigt's notation, with x along a and y in the plane of a and b. e is for a held strain, and d for a free crystal.", "The values leave out spin–orbit coupling."], "caution": "Some of these results are doubtful; see the notes after them.", "structure": {"cell": {"a": 5.844, "c": 11.229}, "sites": [["Cd", "2a", 0, 0, 0], ["Cd", "2c", 0, 0.5, 0.25], ["Sn", "2b", 0, 0, 0.5], ["Ge", "2d", 0, 0.5, 0.75], ["P", "8g", 0.2293, 0.2649, 0.6309]], "relaxed_in": "r²SCAN", "starting_structure": "a calculated one from the Open Quantum Materials Database"}, "values": {"largest_longitudinal_e_C_per_m2": 0.08, "largest_longitudinal_d_pC_per_N": 0.9, "largest_shear_d_pC_per_N": 2.5, "size_of_hydrostatic_d_pC_per_N": 0.0, "largest_longitudinal_g_mV_m_per_N": 7.5, "largest_thickness_coupling_k2_percent": 0.0, "largest_shear_thickness_coupling_k2_percent": 0.3, "largest_clamped_film_e31f_C_per_m2": 0.12, "largest_harvesting_figure_GPa": 0.1, "e_C_per_m2": {"e14": 0.12, "e15": -0.02, "e31": -0.02, "e36": -0.03}, "d_pC_per_N": {"d14": 2.5, "d15": -0.4, "d31": -0.4, "d36": -0.6}, "elastic_constants_GPa": {"C11": 102, "C12": 52.1, "C13": 55.3, "C33": 95.4, "C44": 47.0, "C66": 45.2, "C16": 0.4}}, "ground_state": {"method": "r²SCAN", "program": "dft", "energy_above_hull_meV_per_atom": 4, "magnetic_order": "none"}, "notes_on_the_results": {"notes": ["The longitudinal e is largest in size along (x, y, z) = (0.50, 0.65, 0.58), at +0.08 C/m². Of that, −0.76 comes from the electrons with the atoms held, and +0.84 from the atoms' shifts.", "A plate's most nearly longitudinal thickness vibration has a coupling k² of under 0.1%, however the plate is cut. A shear thickness vibration's k² is up to 0.3%, with the normal along (x, y, z) = (0.65, 0.76, 0.00).", "In a film that its substrate holds in the plane, the transverse coefficient e₃₁,f, which is the charge on its faces for a stretch in the plane, is up to 0.12 C/m² in size, with the film's normal along (x, y, z) = (0.98, 0.00, 0.21). The harvesting figure e₃₁,f²/ε is up to 0.1 GPa, with the normal along (x, y, z) = (−0.03, 0.98, 0.19), where the film's relative permittivity is 13.5.", "In size, the largest longitudinal d is 0.9 pC/N, along (x, y, z) = (0.47, 0.67, 0.58). The largest voltage coefficient g of a plate with electrodes on its faces, which is d over the free crystal's permittivity, both along its normal, is 7.5 mV m/N, along (x, y, z) = (0.47, 0.67, 0.58). The largest shear coefficient of any cut is 2.5 pC/N in size, with the field along (x, y, z) = (0.65, 0.76, 0.00), and the shear in a plane that contains the field. The crystal isn't polar, so an equal pressure on all sides gives no polarisation.", "The electrons' and the atoms' parts largely cancel, so e and the figures that follow from it are rough.", "The remaining notes are on the crystal's structure and ground state.", "At its size, the gap in r²SCAN is typically 20 to 40% too narrow, by our tests, and can be under half the real one."]}, "run_times": {"this_property": ["r²SCAN DFPT Γ-point phonons, permittivity and Born charges with their ground state (8 atoms, 128 k-points, 1,152-point k-mesh for the field's response in a reduced basis): 7.2 min on 16 vCPUs (AMD EPYC).", "r²SCAN single point with Berry-phase polarisation, 3 runs (8 atoms, 6×6×6 k-mesh): 29 to 41 s each on 4 vCPUs (Intel Xeon), summing to 1.8 min.", "r²SCAN single point with Berry-phase polarisation, 2 runs (8 atoms, 6×6×6 k-mesh): 21 to 29 s each on 16 vCPUs.", "Together these used 2.3 vCPU-hours."]}}